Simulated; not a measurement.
{"formula": "Cs2NaFeCl6", "space_group": "Fm-3m", "property": "infrared spectrum", "method": {"name": "r²SCAN+U+rVV10 (U = 2.5 eV on Fe), from the harmonic vibrations at Γ and the Born charges, with those charges from Berry phases, and with the electronic permittivity in HSE06", "program": "dft", "known_error": "In our tests of r²SCAN on 200 measured infrared and Raman lines of 41 crystals, half of the frequencies were within 1.6% and nine in ten within 7%, soft ones worst, but no intensity was compared with a measurement; none of those tests was on a magnet."}, "notes": ["In our tests HSE06's electronic permittivity was 5% below the measured one in MnO, and 7 to 25% below PBEsol+U's in four oxides.", "By symmetry, the optical modes are A1g + Eg + 2T2g, seen in Raman spectra alone; 4T1u, seen in infrared spectra alone; and T1g + T2u, seen in neither.", "The magnetic order has less symmetry than the atoms, and the modes are averaged over its domains, so any splitting that it causes is left out.", "The lines are at their harmonic, transverse frequencies. Stability away from Γ wasn't calculated. Intensities are areas, averaged over directions and for a mole of the formula as it's written. A relative one has the largest as 100, and is null where symmetry forbids the line. Only the main shares of the kinetic energy are given.", "The remaining notes are on the crystal's structure and ground state.", "In our tests on five chlorides and bromides, the gap in r²SCAN with a U was up to 1.5 eV too narrow.", "r²SCAN+U+rVV10 can choose the wrong magnetic order, or give one to a crystal that really has none."], "structure": {"cell": {"a": 10.265}, "sites": [["Cs", "8c", 0.25, 0.25, 0.25], ["Na", "4a", 0, 0, 0], ["Fe", "4b", 0.5, 0.5, 0.5], ["Cl", "24e", 0.2664, 0, 0]], "relaxed_in": "r²SCAN+U+rVV10 (U = 2.5 eV on Fe)", "starting_structure": "a measured one from the Crystallography Open Database"}, "values": {"infrared_active_lines": 4, "strongest_line_cm-1": 265, "its_intensity_km_per_mol": 997, "total_intensity_km_per_mol": 1670, "highest_polar_longitudinal_frequency_cm-1": 309, "lines": [{"frequency_cm-1": 56, "symmetry": "T2g", "relative_intensity": null, "raman_active": true, "kinetic_energy": "Cs 98%"}, {"frequency_cm-1": 62, "symmetry": "T1g", "relative_intensity": null, "raman_active": false, "kinetic_energy": "Cl 100%", "motion": "turns FeCl₆ groups"}, {"frequency_cm-1": 75, "symmetry": "T1u", "relative_intensity": 9, "raman_active": false, "kinetic_energy": "Cs 51%, Cl 29%"}, {"frequency_cm-1": 114, "symmetry": "T2u", "relative_intensity": null, "raman_active": false, "kinetic_energy": "Cl 100%", "motion": "bends FeCl₆ groups"}, {"frequency_cm-1": 138, "symmetry": "T1u", "relative_intensity": 58, "raman_active": false, "kinetic_energy": "Cl 47%, Na 43%"}, {"frequency_cm-1": 162, "symmetry": "T2g", "relative_intensity": null, "raman_active": true, "kinetic_energy": "Cl 98%", "motion": "bends FeCl₆ groups"}, {"frequency_cm-1": 190, "symmetry": "Eg", "relative_intensity": null, "raman_active": true, "kinetic_energy": "Cl 100%", "motion": "stretches Fe–Cl antisymmetrically"}, {"frequency_cm-1": 201, "symmetry": "T1u", "relative_intensity": 0, "raman_active": false, "kinetic_energy": "Na 46%, Fe 30%, Cl 24%"}, {"frequency_cm-1": 265, "symmetry": "T1u", "relative_intensity": 100, "raman_active": false, "kinetic_energy": "Cl 61%, Fe 39%", "motion": "stretches Fe–Cl antisymmetrically"}, {"frequency_cm-1": 297, "symmetry": "A1g", "relative_intensity": null, "raman_active": true, "kinetic_energy": "Cl 100%", "motion": "stretches Fe–Cl symmetrically"}]}, "ground_state": {"method": "r²SCAN+U+rVV10", "program": "dft", "energy_above_hull_meV_per_atom": 0, "magnetic_order": "antiferromagnetic"}, "notes_on_the_results": {"notes": ["Only a few kinds of bond are examined in naming a mode's motion, so it may also stretch others. The measured lines, matched by symmetry and order, are from Zhang et al. (PMC9900640; at 90 K).", "The Born charges, as means over directions and each element's atoms, are 1.32 for Cs, 1.41 for Na, 3.09 for Fe and −1.19 for Cl. A line's dipole needn't follow from the mean Born charges, since their principal values run from −1.95 to −0.81 for Cl. A flat surface's strongest phonon polariton, at which the permittivity is −1, lies at 297 cm⁻¹."]}, "run_times": {"this_property": ["r²SCAN+U+rVV10 finite-difference Γ-point phonons with their ground state (20 atoms, 36 k-points, spin-polarised): 37 min on 16 vCPUs (Intel Xeon).", "r²SCAN+U+rVV10 single point with Berry-phase polarisation, 13 runs (20 atoms, 48 k-points, spin-polarised): 49 s to 2.8 min each on 16 vCPUs, summing to 20 min.", "HSE06 single point (20 atoms, 8 k-points, spin-polarised): 26 s on 16 vCPUs (Intel Xeon).", "HSE06 DFPT permittivity and Born charges with their ground state (20 atoms, 8 k-points, spin-polarised): 6.8 min on 32 vCPUs (AMD EPYC).", "Together these used 19 vCPU-hours."]}}